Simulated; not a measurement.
{"formula": "Pd5ZnSi", "space_group": "P4/mmm", "property": "orbital make-up of the electronic states", "method": {"name": "r²SCAN, with Löwdin's projections of the states", "program": "our DFT code", "known_error": "In our tests on 61 crystals, our DFT code and VASP agreed within 0.05 eV on a centre and 1 point on a share nine times in ten, but another choice of orbitals often changes a share by 10 to 60% of itself, and typically moves a centre by 0.1 eV, or by 0.3 for an early metal's d and 0.7 for a metal's p."}, "notes": ["Our DFT code projects the states on free atoms' orbitals, made orthogonal by Löwdin's method, and our own script averages over energy, so counts and shares are approximate.", "A shell's centre is the mean energy of the middle 80% of its filled states, over all its element's atoms, and its marks are the means around their 10% and 90% points. Its count includes its share of the bonds, so a formally empty shell has one too.", "In our tests against measurement (in arXiv:1505.05245 and arXiv:2007.11150), r²SCAN put the d states of Zn and Cd 1.6 to 3.2 eV too high.", "Energies are from the Fermi level, and states are counted down to −12 eV, or −17 for Zn 3d and Si 3p. A shell may have gaps between its marks, so its centre is a mean and needn't be a level. Weight in a distant band can pull a mark far out, and the centre too.", "Densities of states are of both spins, and are converged to about 5%, except beside narrow peaks and in dips. Those at the Fermi level are averaged over about 0.1 eV, so beside a steep edge they take in its tail.", "The rest of the states lies in shells that aren't named, such as most elements' outer s, or in no orbital, as between the atoms. Most metals' empty p shells aren't projected on, so their neighbours' counts and shares take in part of that weight."], "structure": {"cell": {"a": 3.945, "c": 6.691}, "sites": [["Pd", "1a", 0, 0, 0], ["Pd", "4i", 0, 0.5, 0.2885], ["Zn", "1c", 0.5, 0.5, 0], ["Si", "1b", 0, 0, 0.5]], "relaxed_in": "r²SCAN", "starting_structure": "a calculated one from the Alexandria database"}, "values": {"filled_shells": {"Pd 4d": {"electrons_per_atom": 9.4, "centre_eV": -2.8, "lower_mark_eV": -5.0, "upper_mark_eV": -1.0}, "Zn 3d": {"electrons_per_atom": 10.0, "centre_eV": -6.91, "lower_mark_eV": -7.0, "upper_mark_eV": -6.4}, "Si 3p": {"electrons_per_atom": 2.6, "centre_eV": -4.28, "lower_mark_eV": -6.0, "upper_mark_eV": -0.8}}, "states_at_the_fermi_level_per_eV_per_atom": 0.36, "mean_states_per_eV_per_atom_in_ranges_from_the_fermi_level": {"−1.5 to 0 eV": 1.08, "−0.3 to 0 eV": 0.48, "0 to 0.3 eV": 0.37, "0 to 1.5 eV": 0.23}, "shares_at_the_fermi_level_percent": {"Pd 4d": 47, "Si 3p": 20, "Zn 3d": 1, "the rest": 32}, "states_at_the_fermi_level_per_eV_per_atom_of_its_element": {"Pd 4d": 0.24, "Zn 3d": 0.016, "Si 3p": 0.51}}, "ground_state": {"method": "r²SCAN", "program": "our DFT code", "energy_above_hull_meV_per_atom": 45, "magnetic_order": "none"}, "notes_on_the_results": {"notes": ["Within 1.5 eV of the Fermi level the density of states, per eV and atom and averaged over about 0.1 eV, is highest (2.40) at −1.45 eV. Within 1.5 eV of the Fermi level it is lowest (0.14) at +1.05 eV."]}, "run_times": {"this_property": ["Our DFT code, r²SCAN single point with density of states (7 atoms, 486 k-points, 2,890-point k-mesh for the density of states): 40 s on 4 vCPUs (AMD EPYC)."]}}